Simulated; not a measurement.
{"formula": "Ta3Ru2Pt", "space_group": "Pmma", "property": "Bader charges", "method": {"name": "r²SCAN, with Bader's analysis of the density", "program": "our DFT code", "known_error": "In our tests on over 100 crystals, our DFT code's and VASP's mean charges of an element differed by 0.01 e in the median, and by about 0.3 e at most, in perchlorates, where our DFT code's match a calculation with all the electrons."}, "notes": ["A Bader charge is not an oxidation state: in a salt it's usually smaller, and in an alloy it also counts how the atoms share the space.", "Our own script averages the atoms' charges, and gives any maximum of the density on a bond between two like atoms of a non-metal or metalloid to those atoms.", "Electrons between the atoms, as in an electride, count as an atom's unless the density has a maximum there.", "The values leave out spin–orbit coupling."], "structure": {"cell": {"a": 13.592, "b": 2.994, "c": 4.718}, "sites": [["Ta", "2e", 0.25, 0, 0.1356], ["Ta", "4i", 0.0835, 0, 0.7415], ["Ru", "4j", 0.0785, 0.5, 0.2409], ["Pt", "2f", 0.25, 0.5, 0.6123]], "relaxed_in": "r²SCAN", "starting_structure": "a calculated one, made by putting other elements into a structure from the Materials Project or the Crystallography Open Database and relaxing it with the learned potential PET-OMat"}, "values": {"mean_charges_e": {"Ta": 1.24, "Ru": -1.11, "Pt": -1.5}, "mean_basin_volumes_Å3": {"Ta": 13.5, "Ru": 17.9, "Pt": 19.7}}, "ground_state": {"method": "r²SCAN", "program": "our DFT code", "energy_above_hull_meV_per_atom": 96, "magnetic_order": "none"}, "run_times": {"this_property": ["Our DFT code, r²SCAN single point with Bader charges (12 atoms, 468 k-points): 95 s on 4 vCPUs (Intel Xeon)."]}}